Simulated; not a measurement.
{"formula": "TaSeS", "space_group": "P-3m1", "property": "band gap", "method": {"name": "HSE06, without phonons or spin–orbit coupling", "program": "dft", "known_error": "In our tests HSE06 left no gap in two magnets that are measured to have one of about 1 eV or more."}, "notes": ["The calculation keeps the crystal's symmetry, so it could miss a gap that needs orbitals or charges to order, or atoms to pair.", "Spin–orbit coupling, which is left out, can open a gap in a partly filled 4d or 5d shell.", "An atomic sphere holds only a third to three quarters of a 4d or 5d ion's spin.", "The remaining notes are on the crystal's structure and ground state.", "The magnetic orders were compared without spin–orbit coupling, which is strong on Ta, and can change which is lowest."], "caution": "The crystal's structure or ground state is in some doubt; see the notes after the results.", "structure": {"cell": {"a": 3.392, "c": 12.592}, "sites": [["Ta", "2c", 0, 0, 0.2357], ["Se", "2d", "1/3", "2/3", 0.3716], ["S", "2d", "1/3", "2/3", 0.1163]], "relaxed_in": "r²SCAN+rVV10", "starting_structure": "a calculated one from the Alexandria database"}, "values": {"band_gap_eV": 0.0, "sizes_of_the_largest_moments_within_atomic_spheres_μB": {"Ta": 0.39}}, "measured": ["Measured: band gap 0 eV (1T, a metal, no gap)."], "ground_state": {"method": "r²SCAN+rVV10", "program": "dft", "energy_above_hull_meV_per_atom": 6, "band_gap_eV": 0.0, "band_gap_with_spin_orbit_eV": 0.0, "magnetic_order": "ferromagnetic", "kind_of_order_is_decided_in_this_method": false}, "notes_on_the_results": {"notes": ["It isn't counted as a half-metal in HSE06: the minority spin has a gap of 0.74 eV, but the Fermi level lies at or beyond its upper edge.", "The remaining notes are on the crystal's structure and ground state.", "The crystal's relaxation began in space group C2/m with 6 atoms in the primitive cell, and ended within 0.03 Å of the higher symmetry of space group P-3m1.", "The magnetic order is undecided, since the lowest states are too close to rank with confidence. DFT often gives a metal weak moments that the real one lacks, so this one's may not be real.", "Spin–orbit coupling takes the ground state's density of states at the Fermi level from 0.45 to 0.59 per eV per atom."]}, "run_times": {"this_property": ["HSE06 single point with band energies, 2 runs (6 atoms, 128 k-points, bands at 7 k-points, spin-polarised): 38 to 57 s each on 16 vCPUs (AMD EPYC).", "PBEsol+U single point, 6 runs (6 atoms, 30 k-points, spin-polarised): 5 to 8 s each on 4 vCPUs (AMD EPYC), summing to 41 s.", "PBEsol+U search for the lowest filling of the orbitals (6 atoms, 30 k-points, spin-polarised, light settings): 11 s on 4 vCPUs (AMD EPYC).", "Together these used 29 vCPU-minutes."]}}